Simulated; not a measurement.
{"formula": "BaFeC", "space_group": "P4/nmm", "property": "Bader charges", "method": {"name": "r²SCAN+rVV10, with Bader's analysis of the density", "program": "our DFT code", "known_error": "In our tests on over 100 crystals, our DFT code's and VASP's mean charges of an element differed by 0.01 e in the median, and by about 0.3 e at most, in perchlorates, where our DFT code's match a calculation with all the electrons."}, "notes": ["A Bader charge is not an oxidation state: in a salt it's usually smaller, and in an alloy it also counts how the atoms share the space.", "Our own script averages the atoms' charges, and gives any maximum of the density on a bond between two like atoms of a non-metal or metalloid to those atoms.", "Electrons between the atoms, as in an electride, count as an atom's unless the density has a maximum there.", "The remaining notes are on the crystal's structure and ground state.", "r²SCAN puts the magnetic metals Cr, Fe and Co too low in energy beside many of their compounds, so one that has been made can seem unstable, most of all where that element is among its competing phases.", "r²SCAN+rVV10 can give a metal moments that are too large, or that the real one lacks, and can choose the wrong order."], "values": {"mean_charges_e": {"Ba": 0.73, "Fe": 0.67, "C": -1.4}, "mean_basin_volumes_Å3": {"Ba": 37.2, "Fe": 9.8, "C": 14.1}}, "structure": {"origin_choice": 2, "cell": {"a": 3.571, "c": 9.58}, "sites": [["Ba", "2c", 0.25, 0.25, 0.2796], ["Fe", "2a", 0.75, 0.25, 0], ["C", "2c", 0.25, 0.25, 0.9172]], "relaxed_in": "r²SCAN+rVV10", "starting_structure": "a calculated one from the Alexandria database"}, "ground_state": {"method": "r²SCAN+rVV10", "program": "our DFT code", "energy_above_hull_meV_per_atom": 177, "magnetic_order": "antiferromagnetic"}, "run_times": {"this_property": ["Our DFT code, r²SCAN+rVV10 single point with Bader charges (6 atoms, 784 k-points, spin-polarised): 95 s on 4 vCPUs (AMD EPYC)."]}}